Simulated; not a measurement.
{"material": "TiN(001) on Ti-ended Ti₃SiC₂(0001) (312 MAX structure)", "family": "metal films on conducting carbides and nitrides", "design": {"metal": "TiN(001)", "substrate": "Ti3SiC2(0001):Ti"}, "interface": "TiN(001) on Ti-ended Ti₃SiC₂(0001) (312 MAX structure)", "metal_structure": "rock salt", "model": "A clean film on a clean face, at 0 K. It is strained to a common cell with at least six of its atoms to a layer, and never to a smaller one or a multiple of that, even where the two lattices match, so it usually meets the face at many different sites. The work of adhesion is the work to part them, or twice the metal's surface energy if that is less. The contact angle follows from it by the Young–Dupré equation.", "method": "r²SCAN+rVV10 with PAW at 450 eV, in the DFT code. The learned potential PET-MAD searched for the face's reconstruction and the film's placing, and DFT relaxed the lowest that it found, with the ceramic's lower half held and the film's outer layers rigid. There is no dipole correction. Each material's crystal and surface energy, and an insulator's band edges, were calculated once beforehand, and aren't among this design's timed runs.", "check_against_measurements": {"summary": "The work of adhesion was compared with published wetting, mostly read at second hand (Samsonov 1980, Xiao 1996, Nicholas 1998, Frage 2002, and others). Nearly all is of liquid drops, whose works were divided by 0.78, the median ratio of the liquids' measured tensions to the calculated surface energies. Only six pairs on these crystals were scored, too few for a verdict. Changes between Ag, Cu, Co and Ni on TiN were 0.89 J/m² off, against 1.68 for predicting none. The one change of substrate was 2.7 J/m² off, against a single doubtful angle for Co on ZrN, so the least change is supported only for a change of metal. On TiN and TiC, Ag, Cu, Co and Sn came out 0.5 to 1.2 J/m² too high. Pairs that reacted in the laboratory or were disputed were left out, though some are allowed here, such as Co on TiC. The angle was not scored, and the height is unchecked. Those six are all on the rock salt structure. Two that were found later, Cu on Mo₂C and Ag on Ti₂SnC, were missed by 0.1 and 0.2 J/m². The second was calculated to wet fully, so its value is just twice silver's surface energy. The other structures are unchecked, as are films of Sb, Bi and compounds.", "properties": {"work of adhesion": {"bar": "missed, with an error in a change of 1.30 J/m² where at most 0.45 was allowed, on 4 independent changes where 8 were needed", "least_change_taken_as_resolved": "1.5 J/m²"}}}, "warnings": ["This face's ending names its highest atoms, or an ionic crystal's highest cation, which needn't make up its whole outer plane.", "The film is perfectly ordered, and none of its elements is let gather at a face. Its contact angle is only formal."], "caution": "Some of these results are doubtful; see the notes after them.", "work_of_adhesion_J_per_m2": 2.88, "work_to_part_J_per_m2": 2.88, "work_to_part_before_sides_relax_J_per_m2": 3.93, "work_to_part_by_PET_MAD_J_per_m2": 2.43, "given_back_as_sides_relax_J_per_m2": {"film": 0.85, "ceramic": 0.21}, "contact_angle_degrees": 52, "metal_surface_energy_J_per_m2": 1.78, "ceramic_surface_energy_mean_of_both_faces_J_per_m2": 3.21, "first_layer_above_highest_ceramic_atom_angstrom": 2.15, "first_layer_to_nearest_ceramic_atom": {"N–Ti": {"least_angstrom": 2.11, "mean_angstrom": 2.35, "film_atoms": 11, "film_atoms_near_the_least": 8, "near_means_within_angstrom": 0.35}, "N–C": {"least_angstrom": 2.97, "mean_angstrom": 3.41, "film_atoms": 11, "film_atoms_near_the_least": 5, "near_means_within_angstrom": 0.35}, "N–Si": {"least_angstrom": 8.17, "mean_angstrom": 8.95, "film_atoms": 11, "film_atoms_near_the_least": 2, "near_means_within_angstrom": 0.35}, "Ti–Ti": {"least_angstrom": 2.59, "mean_angstrom": 2.73, "film_atoms": 11, "film_atoms_near_the_least": 11, "near_means_within_angstrom": 0.35}, "Ti–C": {"least_angstrom": 3.49, "mean_angstrom": 3.67, "film_atoms": 11, "film_atoms_near_the_least": 10, "near_means_within_angstrom": 0.35}, "Ti–Si": {"least_angstrom": 9.21, "mean_angstrom": 9.27, "film_atoms": 11, "film_atoms_near_the_least": 11, "near_means_within_angstrom": 0.35}}, "in_the_top_angstrom_of_a_cell_of_the_bare_face": "1 Ti", "area_angstrom2": 97.4, "film_principal_strains": [0.0247, -0.0319], "angle_as_laid_between_film_shortest_in_plane_bond_and_face_shortest_repeat_degrees": 3.2, "k_mesh": [3, 3, 1], "crystals": ["Ti₃SiC₂ is indexed in P63/mmc, with a = 3.062 Å, c = 17.650 Å, as DFT relaxed it. It started from the Crystallography Open Database's entry 9009647, which PET-MAD relaxed first."], "structure_relaxed_by_PET_MAD": {"cell_angstrom": [[4.592, 7.954, 0.0], [-10.715, 2.651, 0.0], [0.0, 0.0, 35.473]], "elements": ["Ti", "Ti", "Ti", "Ti", "Ti", "Ti", "Ti", "Ti", "Ti", "Ti", "Ti", "Ti", "C", "C", "C", "C", "C", "C", "C", "C", "C", "C", "C", "C", "Ti", "Ti", "Ti", "Ti", "Ti", "Ti", "Ti", "Ti", "Ti", "Ti", "Ti", "Ti", "C", "C", "C", "C", "C", "C", "C", "C", "C", "C", "C", "C", "Ti", "Ti", "Ti", "Ti", "Ti", "Ti", "Ti", "Ti", "Ti", "Ti", "Ti", "Ti", "Si", "Si", "Si", "Si", "Si", "Si", "Si", "Si", "Si", "Si", "Si", "Si", "Ti", "Ti", "Ti", "Ti", "Ti", "Ti", "Ti", "Ti", "Ti", "Ti", "Ti", "Ti", "C", "C", "C", "C", "C", "C", "C", "C", "C", "C", "C", "C", "Ti", "Ti", "Ti", "Ti", "Ti", "Ti", "Ti", "Ti", "Ti", "Ti", "Ti", "Ti", "C", "C", "C", "C", "C", "C", "C", "C", "C", "C", "C", "C", "Ti", "Ti", "Ti", "Ti", "Ti", "Ti", "Ti", "Ti", "Ti", "Ti", "Ti", "Ti", "Si", "Si", "Si", "Si", "Si", "Si", "Si", "Si", "Si", "Si", "Si", "Si", "Ti", "Ti", "Ti", "Ti", "Ti", "Ti", "Ti", "Ti", "Ti", "Ti", "Ti", "N", "N", "N", "N", "N", "N", "N", "N", "N", "N", "N", "Ti", "Ti", "Ti", "Ti", "Ti", "Ti", "Ti", "Ti", "Ti", "Ti", "Ti", "N", "N", "N", "N", "N", "N", "N", "N", "N", "N", "N", "Ti", "Ti", "Ti", "Ti", "Ti", "Ti", "Ti", "Ti", "Ti", "Ti", "Ti", "N", "N", "N", "N", "N", "N", "N", "N", "N", "N", "N", "Ti", "Ti", "Ti", "Ti", "Ti", "Ti", "Ti", "Ti", "Ti", "Ti", "Ti", "N", "N", "N", "N", "N", "N", "N", "N", "N", "N", "N"], "positions_angstrom": [[-7.778, 6.073, 21.279], [-4.65, 6.252, 21.366], [-1.408, 6.199, 21.262], [-9.197, 3.324, 21.362], [-6.087, 3.49, 21.289], [-3.133, 3.648, 21.382], [0.063, 3.424, 21.282], [-6.263, 8.79, 21.327], [-2.965, 8.742, 21.357], [0.139, 8.999, 21.211], [-1.6, 0.934, 21.249], [1.486, 6.382, 21.116], [-6.197, 7.036, 20.236], [-3.038, 7.038, 20.227], [-0.01, 7.136, 20.092], [-7.699, 4.342, 20.217], [-4.615, 4.463, 20.2], [-1.494, 4.414, 20.248], [1.506, 4.434, 20.206], [-4.614, 9.614, 20.249], [-6.128, 1.762, 20.155], [-3.028, 1.868, 20.108], [0.028, 1.712, 20.199], [3.057, 7.105, 20.13], [-4.606, 7.927, 18.935], [-1.541, 7.963, 18.879], [1.534, 7.999, 18.81], [-6.141, 5.288, 18.925], [-3.059, 5.304, 18.936], [-0.006, 5.282, 18.88], [-7.673, 7.926, 18.892], [-7.671, 2.618, 18.917], [-4.592, 2.689, 18.868], [-1.519, 2.679, 18.894], [-9.193, 5.27, 18.912], [-6.119, 10.589, 18.899], [-7.664, 6.172, 17.605], [-4.602, 6.174, 17.622], [-1.538, 6.185, 17.594], [-9.188, 3.518, 17.602], [-6.139, 3.531, 17.598], [-3.058, 3.546, 17.589], [0.005, 3.532, 17.589], [-6.129, 8.819, 17.608], [-3.081, 8.825, 17.603], [-0.007, 8.856, 17.562], [-1.52, 0.892, 17.573], [1.526, 6.188, 17.576], [-6.128, 7.059, 16.503], [-3.076, 7.063, 16.5], [-0.009, 7.073, 16.472], [-7.663, 4.412, 16.496], [-4.6, 4.424, 16.494], [-1.535, 4.426, 16.484], [1.53, 4.416, 16.485], [-4.602, 9.706, 16.496], [-6.139, 1.769, 16.479], [-3.059, 1.782, 16.461], [0.006, 1.766, 16.483], [3.065, 7.065, 16.48], [-4.602, 7.939, 14.46], [-1.559, 7.945, 14.455], [1.537, 7.947, 14.45], [-6.126, 5.304, 14.46], [-3.075, 5.311, 14.458], [-0.002, 5.295, 14.453], [3.075, 5.293, 14.456], [-7.673, 2.652, 14.456], [-4.61, 2.67, 14.454], [-1.51, 2.665, 14.451], [1.534, 2.648, 14.454], [0.013, -0.008, 14.455], [-6.123, 7.07, 12.421], [-3.062, 7.07, 12.421], [0.0, 7.07, 12.421], [-7.654, 4.419, 12.421], [-4.592, 4.419, 12.421], [-1.531, 4.419, 12.421], [1.531, 4.419, 12.421], [-4.592, 9.722, 12.421], [-6.123, 1.768, 12.421], [-3.062, 1.768, 12.421], [0.0, 1.768, 12.421], [3.062, 7.07, 12.421], [-7.654, 6.186, 11.312], [-4.592, 6.186, 11.312], [-1.531, 6.186, 11.312], [-9.185, 3.535, 11.312], [-6.123, 3.535, 11.312], [-3.062, 3.535, 11.312], [-0.0, 3.535, 11.312], [-6.123, 8.838, 11.312], [-3.062, 8.838, 11.312], [-0.0, 8.838, 11.312], [-1.531, 0.884, 11.312], [1.531, 6.186, 11.312], [-4.592, 7.954, 10.032], [-1.531, 7.954, 10.032], [1.531, 7.954, 10.032], [-6.123, 5.303, 10.032], [-3.061, 5.303, 10.032], [0.0, 5.303, 10.032], [-7.654, 7.954, 10.032], [-7.654, 2.651, 10.032], [-4.592, 2.651, 10.032], [-1.531, 2.651, 10.032], [-9.184, 5.303, 10.032], [-10.715, 2.651, 10.032], [-6.123, 7.07, 8.748], [-3.062, 7.07, 8.748], [-0.0, 7.07, 8.748], [-7.654, 4.419, 8.748], [-4.592, 4.419, 8.748], [-1.531, 4.419, 8.748], [1.531, 4.419, 8.748], [-4.592, 9.721, 8.748], [-6.123, 1.767, 8.748], [-3.062, 1.767, 8.748], [-0.0, 1.767, 8.748], [3.062, 7.07, 8.748], [-7.654, 6.186, 7.644], [-4.593, 6.186, 7.644], [-1.531, 6.186, 7.644], [-9.185, 3.535, 7.644], [-6.123, 3.535, 7.644], [-3.062, 3.535, 7.644], [-0.0, 3.535, 7.644], [-6.123, 8.838, 7.644], [-3.062, 8.838, 7.644], [-0.0, 8.838, 7.644], [-1.531, 0.884, 7.644], [1.53, 6.186, 7.644], [-4.594, 7.952, 5.5], [-1.532, 7.952, 5.5], [1.529, 7.952, 5.5], [-6.125, 5.301, 5.5], [-3.063, 5.301, 5.5], [-0.002, 5.301, 5.5], [3.06, 5.301, 5.5], [-7.655, 2.65, 5.5], [-4.594, 2.65, 5.5], [-1.532, 2.65, 5.5], [1.529, 2.65, 5.5], [4.591, 7.952, 5.5], [-11.232, 10.923, 23.66], [-2.651, 10.537, 23.7], [-4.726, 8.561, 23.699], [-6.721, 10.717, 23.694], [-8.957, 12.734, 23.652], [-10.999, 14.998, 23.703], [-4.63, 12.76, 23.716], [-6.845, 14.841, 23.73], [-13.452, 9.033, 23.705], [-2.289, 14.614, 23.736], [-9.053, 8.799, 23.73], [-13.34, 11.142, 23.539], [-4.682, 10.692, 23.569], [-6.839, 8.703, 23.521], [-9.155, 10.688, 22.632], [-10.886, 13.115, 22.692], [-2.458, 12.563, 23.402], [-6.802, 12.773, 23.392], [-8.898, 14.839, 23.576], [-4.81, 6.453, 23.562], [-4.542, 14.759, 23.389], [-11.323, 8.914, 23.485], [-11.247, 8.93, 25.692], [-13.316, 11.111, 25.707], [-4.832, 6.494, 25.732], [-6.924, 8.696, 25.711], [-9.029, 10.852, 25.831], [-11.102, 12.993, 25.838], [-4.695, 10.634, 25.741], [-6.809, 12.767, 25.694], [-8.906, 14.899, 25.716], [-2.455, 12.538, 25.702], [-4.562, 14.714, 25.712], [-11.185, 10.962, 25.726], [-2.552, 10.495, 25.753], [-4.76, 8.562, 25.74], [-6.842, 10.731, 25.749], [-8.948, 12.876, 25.743], [-11.033, 15.05, 25.751], [-4.63, 12.671, 25.752], [-6.732, 14.822, 25.74], [-13.399, 9.029, 25.737], [-2.396, 14.592, 25.748], [-9.082, 8.806, 25.719], [-11.172, 10.968, 27.861], [-2.544, 10.486, 27.861], [-4.771, 8.558, 27.861], [-6.858, 10.727, 27.861], [-8.945, 12.897, 27.861], [-11.033, 15.066, 27.861], [-4.632, 12.656, 27.861], [-6.719, 14.825, 27.861], [-13.399, 9.04, 27.861], [-2.405, 14.584, 27.861], [-9.085, 8.799, 27.861], [-13.329, 11.089, 27.861], [-4.701, 10.607, 27.861], [-6.928, 8.678, 27.861], [-9.015, 10.848, 27.861], [-11.102, 13.017, 27.861], [-2.474, 12.535, 27.861], [-6.788, 12.776, 27.861], [-8.876, 14.945, 27.861], [-4.84, 6.509, 27.861], [-4.562, 14.704, 27.861], [-11.242, 8.92, 27.861], [-11.242, 8.92, 29.974], [-13.329, 11.089, 29.974], [-4.84, 6.509, 29.974], [-6.928, 8.678, 29.974], [-9.015, 10.848, 29.974], [-11.102, 13.017, 29.974], [-4.701, 10.607, 29.974], [-6.788, 12.776, 29.974], [-8.876, 14.945, 29.974], [-2.474, 12.535, 29.974], [-4.562, 14.704, 29.974], [-11.172, 10.968, 29.974], [-2.544, 10.486, 29.974], [-4.771, 8.558, 29.974], [-6.858, 10.727, 29.974], [-8.945, 12.897, 29.974], [-11.033, 15.066, 29.974], [-4.632, 12.656, 29.974], [-6.719, 14.825, 29.974], [-13.399, 9.04, 29.974], [-2.405, 14.584, 29.974], [-9.085, 8.799, 29.974]]}, "structure_relaxed_by_DFT": {"cell_angstrom": [[4.592, 7.954, 0.0], [-10.715, 2.651, 0.0], [0.0, 0.0, 35.473]], "elements": ["Ti", "Ti", "Ti", "Ti", "Ti", "Ti", "Ti", "Ti", "Ti", "Ti", "Ti", "Ti", "C", "C", "C", "C", "C", "C", "C", "C", "C", "C", "C", "C", "Ti", "Ti", "Ti", "Ti", "Ti", "Ti", "Ti", "Ti", "Ti", "Ti", "Ti", "Ti", "C", "C", "C", "C", "C", "C", "C", "C", "C", "C", "C", "C", "Ti", "Ti", "Ti", "Ti", "Ti", "Ti", "Ti", "Ti", "Ti", "Ti", "Ti", "Ti", "Si", "Si", "Si", "Si", "Si", "Si", "Si", "Si", "Si", "Si", "Si", "Si", "Ti", "Ti", "Ti", "Ti", "Ti", "Ti", "Ti", "Ti", "Ti", "Ti", "Ti", "Ti", "C", "C", "C", "C", "C", "C", "C", "C", "C", "C", "C", "C", "Ti", "Ti", "Ti", "Ti", "Ti", "Ti", "Ti", "Ti", "Ti", "Ti", "Ti", "Ti", "C", "C", "C", "C", "C", "C", "C", "C", "C", "C", "C", "C", "Ti", "Ti", "Ti", "Ti", "Ti", "Ti", "Ti", "Ti", "Ti", "Ti", "Ti", "Ti", "Si", "Si", "Si", "Si", "Si", "Si", "Si", "Si", "Si", "Si", "Si", "Si", "Ti", "Ti", "Ti", "Ti", "Ti", "Ti", "Ti", "Ti", "Ti", "Ti", "Ti", "N", "N", "N", "N", "N", "N", "N", "N", "N", "N", "N", "Ti", "Ti", "Ti", "Ti", "Ti", "Ti", "Ti", "Ti", "Ti", "Ti", "Ti", "N", "N", "N", "N", "N", "N", "N", "N", "N", "N", "N", "Ti", "Ti", "Ti", "Ti", "Ti", "Ti", "Ti", "Ti", "Ti", "Ti", "Ti", "N", "N", "N", "N", "N", "N", "N", "N", "N", "N", "N", "Ti", "Ti", "Ti", "Ti", "Ti", "Ti", "Ti", "Ti", "Ti", "Ti", "Ti", "N", "N", "N", "N", "N", "N", "N", "N", "N", "N", "N"], "positions_angstrom": [[-7.781, 6.104, 21.245], [-4.629, 6.278, 21.335], [-1.423, 6.215, 21.24], [-9.186, 3.37, 21.311], [-6.09, 3.481, 21.258], [-3.114, 3.66, 21.346], [0.074, 3.432, 21.256], [-6.208, 8.819, 21.283], [-2.996, 8.776, 21.317], [0.13, 8.988, 21.2], [-1.586, 0.918, 21.21], [1.5, 6.378, 21.118], [-6.184, 7.053, 20.208], [-3.036, 7.066, 20.191], [0.008, 7.124, 20.086], [-7.681, 4.371, 20.183], [-4.606, 4.47, 20.194], [-1.489, 4.429, 20.217], [1.513, 4.434, 20.165], [-4.603, 9.66, 20.186], [-6.118, 1.77, 20.136], [-3.028, 1.862, 20.103], [0.02, 1.734, 20.157], [3.052, 7.102, 20.111], [-4.597, 7.948, 18.894], [-1.526, 7.978, 18.866], [1.535, 8.0, 18.79], [-6.131, 5.301, 18.902], [-3.056, 5.325, 18.903], [0.001, 5.292, 18.854], [-7.667, 7.944, 18.864], [-7.658, 2.633, 18.889], [-4.58, 2.692, 18.848], [-1.522, 2.682, 18.868], [-9.187, 5.276, 18.866], [-6.116, 10.6, 18.865], [-7.66, 6.183, 17.602], [-4.595, 6.188, 17.623], [-1.533, 6.195, 17.594], [-9.18, 3.53, 17.594], [-6.128, 3.544, 17.6], [-3.054, 3.556, 17.595], [0.008, 3.542, 17.589], [-6.122, 8.83, 17.6], [-3.071, 8.838, 17.599], [0.001, 8.864, 17.568], [-1.521, 0.901, 17.574], [1.531, 6.195, 17.577], [-6.121, 7.065, 16.502], [-3.068, 7.075, 16.5], [-0.004, 7.076, 16.475], [-7.653, 4.421, 16.491], [-4.591, 4.435, 16.498], [-1.534, 4.432, 16.486], [1.538, 4.42, 16.478], [-4.592, 9.717, 16.487], [-6.132, 1.775, 16.487], [-3.056, 1.793, 16.454], [0.005, 1.769, 16.482], [3.07, 7.072, 16.479], [-4.616, 7.934, 14.456], [-1.534, 7.942, 14.451], [1.532, 7.952, 14.444], [-6.098, 5.288, 14.456], [-3.075, 5.336, 14.454], [-0.003, 5.287, 14.449], [3.088, 5.323, 14.451], [-7.644, 2.672, 14.452], [-4.63, 2.67, 14.448], [-1.486, 2.675, 14.447], [1.507, 2.65, 14.45], [0.007, -0.015, 14.449], [-6.123, 7.07, 12.421], [-3.062, 7.07, 12.421], [0.0, 7.07, 12.421], [-7.654, 4.419, 12.421], [-4.592, 4.419, 12.421], [-1.531, 4.419, 12.421], [1.531, 4.419, 12.421], [-4.592, 9.722, 12.421], [-6.123, 1.768, 12.421], [-3.062, 1.768, 12.421], [0.0, 1.768, 12.421], [3.062, 7.07, 12.421], [-7.654, 6.186, 11.312], [-4.592, 6.186, 11.312], [-1.531, 6.186, 11.312], [-9.185, 3.535, 11.312], [-6.123, 3.535, 11.312], [-3.062, 3.535, 11.312], [-0.0, 3.535, 11.312], [-6.123, 8.838, 11.312], [-3.062, 8.838, 11.312], [-0.0, 8.838, 11.312], [-1.531, 0.884, 11.312], [1.531, 6.186, 11.312], [-4.592, 7.954, 10.032], [-1.531, 7.954, 10.032], [1.531, 7.954, 10.032], [-6.123, 5.303, 10.032], [-3.061, 5.303, 10.032], [0.0, 5.303, 10.032], [-7.654, 7.954, 10.032], [-7.654, 2.651, 10.032], [-4.592, 2.651, 10.032], [-1.531, 2.651, 10.032], [-9.184, 5.303, 10.032], [-10.715, 2.651, 10.032], [-6.123, 7.07, 8.748], [-3.062, 7.07, 8.748], [0.0, 7.07, 8.748], [-7.654, 4.419, 8.748], [-4.592, 4.419, 8.748], [-1.531, 4.419, 8.748], [1.531, 4.419, 8.748], [-4.592, 9.721, 8.748], [-6.123, 1.767, 8.748], [-3.062, 1.767, 8.748], [0.0, 1.767, 8.748], [3.062, 7.07, 8.748], [-7.654, 6.186, 7.644], [-4.593, 6.186, 7.644], [-1.531, 6.186, 7.644], [-9.185, 3.535, 7.644], [-6.123, 3.535, 7.644], [-3.062, 3.535, 7.644], [-0.0, 3.535, 7.644], [-6.123, 8.838, 7.644], [-3.062, 8.838, 7.644], [-0.0, 8.838, 7.644], [-1.531, 0.884, 7.644], [1.53, 6.186, 7.644], [-4.594, 7.952, 5.5], [-1.532, 7.952, 5.5], [1.529, 7.952, 5.5], [-6.125, 5.301, 5.5], [-3.063, 5.301, 5.5], [-0.002, 5.301, 5.5], [3.06, 5.301, 5.5], [-7.655, 2.65, 5.5], [-4.594, 2.65, 5.5], [-1.532, 2.65, 5.5], [1.529, 2.65, 5.5], [4.591, 7.952, 5.5], [-11.266, 10.892, 23.607], [-2.669, 10.523, 23.652], [-4.728, 8.528, 23.652], [-6.71, 10.701, 23.637], [-8.957, 12.74, 23.624], [-11.013, 14.993, 23.673], [-4.624, 12.763, 23.662], [-6.857, 14.852, 23.678], [-13.466, 9.017, 23.654], [-2.277, 14.609, 23.689], [-9.028, 8.757, 23.686], [-13.35, 11.128, 23.522], [-4.685, 10.683, 23.532], [-6.846, 8.694, 23.499], [-9.134, 10.669, 22.615], [-10.904, 13.096, 22.69], [-2.447, 12.543, 23.399], [-6.815, 12.772, 23.358], [-8.912, 14.826, 23.565], [-4.808, 6.442, 23.554], [-4.538, 14.734, 23.39], [-11.337, 8.904, 23.484], [-11.253, 8.924, 25.673], [-13.309, 11.104, 25.677], [-4.828, 6.483, 25.713], [-6.915, 8.688, 25.686], [-9.033, 10.851, 25.816], [-11.104, 12.983, 25.814], [-4.694, 10.626, 25.699], [-6.815, 12.757, 25.668], [-8.909, 14.888, 25.685], [-2.458, 12.524, 25.679], [-4.555, 14.693, 25.71], [-11.189, 10.956, 25.684], [-2.557, 10.484, 25.714], [-4.756, 8.548, 25.714], [-6.839, 10.719, 25.704], [-8.95, 12.865, 25.707], [-11.034, 15.035, 25.711], [-4.635, 12.662, 25.719], [-6.73, 14.814, 25.699], [-13.406, 9.02, 25.706], [-2.391, 14.58, 25.709], [-9.084, 8.805, 25.677], [-11.172, 10.958, 27.831], [-2.544, 10.476, 27.831], [-4.771, 8.548, 27.831], [-6.858, 10.717, 27.831], [-8.946, 12.886, 27.831], [-11.033, 15.056, 27.831], [-4.632, 12.645, 27.831], [-6.719, 14.815, 27.831], [-13.399, 9.03, 27.831], [-2.405, 14.574, 27.831], [-9.085, 8.789, 27.831], [-13.329, 11.079, 27.831], [-4.701, 10.597, 27.831], [-6.928, 8.668, 27.831], [-9.015, 10.838, 27.831], [-11.103, 13.007, 27.831], [-2.475, 12.525, 27.831], [-6.789, 12.766, 27.831], [-8.876, 14.935, 27.831], [-4.84, 6.499, 27.831], [-4.562, 14.694, 27.831], [-11.242, 8.909, 27.831], [-11.242, 8.909, 29.944], [-13.329, 11.079, 29.944], [-4.84, 6.499, 29.944], [-6.928, 8.668, 29.944], [-9.015, 10.838, 29.944], [-11.103, 13.007, 29.944], [-4.701, 10.597, 29.944], [-6.789, 12.766, 29.944], [-8.876, 14.935, 29.944], [-2.475, 12.525, 29.944], [-4.562, 14.694, 29.944], [-11.172, 10.958, 29.944], [-2.544, 10.476, 29.944], [-4.771, 8.548, 29.944], [-6.858, 10.717, 29.944], [-8.946, 12.886, 29.944], [-11.033, 15.056, 29.944], [-4.632, 12.645, 29.944], [-6.719, 14.815, 29.944], [-13.399, 9.03, 29.944], [-2.405, 14.574, 29.944], [-9.085, 8.789, 29.944]]}, "notes_on_the_results": {"warnings": ["The first layer has been pulled out of shape. For 2 of its 11 N, the nearest atom of the film's other layers is 3.13 to 3.21 Å away, against 2.11 Å as it was laid. Parting the film just behind that layer wasn't calculated."]}, "run_times": ["search of a film's placings with PET-MAD (232 atoms): 134 s on 16 vCPUs (Intel Xeon).", "r²SCAN+rVV10 relaxation of a slab (232 atoms): 369 s on 60 vCPUs (AMD EPYC).", "r²SCAN+rVV10 relaxation of a slab, 4 runs (88 to 144 atoms): 77 to 1,531 s each on 16 vCPUs (AMD EPYC, Intel Xeon)."]}